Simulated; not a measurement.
{"formula": "MgB4", "space_group": "Pnma", "property": "shifts of the vibrations at Γ with pressure", "method": {"name": "harmonic modes at Γ, from force constants by perturbation theory in r²SCAN, in cells with 2% less and more volume, with the shape and atoms relaxed", "program": "The DFT code, with our own scripts for the modes and their slopes", "known_error": "In our tests on 14 insulators without moments, half of 62 measured slopes, all under 10 cm⁻¹ per GPa, were met within 0.4, and nine in ten within 1.1."}, "notes": ["A Grüneisen parameter is −d ln ν/d ln V, and a slope is that times the frequency over the bulk modulus, both at zero pressure and 0 K.", "In our tests, two codes' Grüneisen parameters differed by up to 0.15 for lines above 170 cm⁻¹, and mostly by up to 0.4 for those from 90 to 150, and none under 90 was compared. For a line near 90 cm⁻¹ that pressure softens fast, they were −5.9 and −4.4.", "Polar modes are taken at their transverse frequencies."], "caution": "The crystal's structure or ground state is in some doubt; see the notes after the results.", "values": {"highest_mode_slope_cm-1_per_GPa": 8.7, "highest_mode_gruneisen_parameter": 1.25, "least_gruneisen_parameter_of_modes_from_50_cm-1": 0.31, "modes": [{"frequency_cm-1": 92, "symmetry": "Au", "allowed_in": "neither Raman nor infrared", "gruneisen_parameter": 4.0, "slope_cm-1_per_GPa": 2.3, "kinetic_energy_and_motion": "Mg 99%"}, {"frequency_cm-1": 137, "symmetry": "B2u", "allowed_in": "infrared", "gruneisen_parameter": 2.6, "slope_cm-1_per_GPa": 2.2, "kinetic_energy_and_motion": "Mg 63%, B 37%"}, {"frequency_cm-1": 179, "symmetry": "Ag", "allowed_in": "Raman", "gruneisen_parameter": 2.03, "slope_cm-1_per_GPa": 2.2, "kinetic_energy_and_motion": "Mg 96%"}, {"frequency_cm-1": 194, "symmetry": "B3g", "allowed_in": "Raman", "gruneisen_parameter": 0.6, "slope_cm-1_per_GPa": 0.7, "kinetic_energy_and_motion": "Mg 99%"}, {"frequency_cm-1": 209, "symmetry": "B1g", "allowed_in": "Raman", "gruneisen_parameter": 0.88, "slope_cm-1_per_GPa": 1.1, "kinetic_energy_and_motion": "Mg 100%"}, {"frequency_cm-1": 237, "symmetry": "Au", "allowed_in": "neither Raman nor infrared", "gruneisen_parameter": 0.39, "slope_cm-1_per_GPa": 0.6, "kinetic_energy_and_motion": "B 100%"}, {"frequency_cm-1": 244, "symmetry": "B3u", "allowed_in": "infrared", "gruneisen_parameter": 1.16, "slope_cm-1_per_GPa": 1.7, "kinetic_energy_and_motion": "Mg 64%, B 36%"}, {"frequency_cm-1": 251, "symmetry": "B1u", "allowed_in": "infrared", "gruneisen_parameter": 1.1, "slope_cm-1_per_GPa": 1.7, "kinetic_energy_and_motion": "Mg 86%"}, {"frequency_cm-1": 255, "symmetry": "B2g", "allowed_in": "Raman", "gruneisen_parameter": 1.63, "slope_cm-1_per_GPa": 2.6, "kinetic_energy_and_motion": "Mg 98%"}, {"frequency_cm-1": 261, "symmetry": "Ag", "allowed_in": "Raman", "gruneisen_parameter": 0.31, "slope_cm-1_per_GPa": 0.5, "kinetic_energy_and_motion": "Mg 51%, B 49%"}, {"frequency_cm-1": 275, "symmetry": "B3u", "allowed_in": "infrared", "gruneisen_parameter": 1.69, "slope_cm-1_per_GPa": 2.9, "kinetic_energy_and_motion": "Mg 86%"}, {"frequency_cm-1": 333, "symmetry": "B2g", "allowed_in": "Raman", "gruneisen_parameter": 1.03, "slope_cm-1_per_GPa": 2.1, "kinetic_energy_and_motion": "Mg 91%"}, {"frequency_cm-1": 349, "symmetry": "B1u", "allowed_in": "infrared", "gruneisen_parameter": 1.44, "slope_cm-1_per_GPa": 3.1, "kinetic_energy_and_motion": "Mg 57%, B 43%"}, {"frequency_cm-1": 384, "symmetry": "Ag", "allowed_in": "Raman", "gruneisen_parameter": 1.4, "slope_cm-1_per_GPa": 3.3, "kinetic_energy_and_motion": "B 54%, Mg 46%"}, {"frequency_cm-1": 413, "symmetry": "B1u", "allowed_in": "infrared", "gruneisen_parameter": 1.23, "slope_cm-1_per_GPa": 3.1, "kinetic_energy_and_motion": "B 80%, Mg 20%"}, {"frequency_cm-1": 455, "symmetry": "B1g", "allowed_in": "Raman", "gruneisen_parameter": 0.86, "slope_cm-1_per_GPa": 2.4, "kinetic_energy_and_motion": "B 100%"}, {"frequency_cm-1": 473, "symmetry": "B3u", "allowed_in": "infrared", "gruneisen_parameter": 1.01, "slope_cm-1_per_GPa": 3.0, "kinetic_energy_and_motion": "B 90%"}, {"frequency_cm-1": 492, "symmetry": "Au", "allowed_in": "neither Raman nor infrared", "gruneisen_parameter": 0.43, "slope_cm-1_per_GPa": 1.3, "kinetic_energy_and_motion": "B 100%"}, {"frequency_cm-1": 499, "symmetry": "B3g", "allowed_in": "Raman", "gruneisen_parameter": 0.52, "slope_cm-1_per_GPa": 1.6, "kinetic_energy_and_motion": "B 100%"}, {"frequency_cm-1": 502, "symmetry": "B2g", "allowed_in": "Raman", "gruneisen_parameter": 0.83, "slope_cm-1_per_GPa": 2.6, "kinetic_energy_and_motion": "B 99%"}, {"frequency_cm-1": 517, "symmetry": "B3u", "allowed_in": "infrared", "gruneisen_parameter": 1.13, "slope_cm-1_per_GPa": 3.6, "kinetic_energy_and_motion": "B 98%"}, {"frequency_cm-1": 525, "symmetry": "B2u", "allowed_in": "infrared", "gruneisen_parameter": 0.44, "slope_cm-1_per_GPa": 1.4, "kinetic_energy_and_motion": "B 99%"}, {"frequency_cm-1": 552, "symmetry": "B3g", "allowed_in": "Raman", "gruneisen_parameter": 0.59, "slope_cm-1_per_GPa": 2.0, "kinetic_energy_and_motion": "B 100%"}, {"frequency_cm-1": 571, "symmetry": "B2g", "allowed_in": "Raman", "gruneisen_parameter": 0.91, "slope_cm-1_per_GPa": 3.2, "kinetic_energy_and_motion": "B 93%"}, {"frequency_cm-1": 573, "symmetry": "Ag", "allowed_in": "Raman", "gruneisen_parameter": 0.95, "slope_cm-1_per_GPa": 3.4, "kinetic_energy_and_motion": "B 95%"}, {"frequency_cm-1": 586, "symmetry": "B1g", "allowed_in": "Raman", "gruneisen_parameter": 0.47, "slope_cm-1_per_GPa": 1.7, "kinetic_energy_and_motion": "B 100%"}, {"frequency_cm-1": 610, "symmetry": "Ag", "allowed_in": "Raman", "gruneisen_parameter": 0.74, "slope_cm-1_per_GPa": 2.8, "kinetic_energy_and_motion": "B 100%"}, {"frequency_cm-1": 617, "symmetry": "B2g", "allowed_in": "Raman", "gruneisen_parameter": 0.88, "slope_cm-1_per_GPa": 3.4, "kinetic_energy_and_motion": "B 100%"}, {"frequency_cm-1": 623, "symmetry": "B2u", "allowed_in": "infrared", "gruneisen_parameter": 0.51, "slope_cm-1_per_GPa": 2.0, "kinetic_energy_and_motion": "B 100%"}, {"frequency_cm-1": 630, "symmetry": "B3g", "allowed_in": "Raman", "gruneisen_parameter": 0.77, "slope_cm-1_per_GPa": 3.0, "kinetic_energy_and_motion": "B 99%"}, {"frequency_cm-1": 636, "symmetry": "Au", "allowed_in": "neither Raman nor infrared", "gruneisen_parameter": 0.7, "slope_cm-1_per_GPa": 2.7, "kinetic_energy_and_motion": "B 100%"}, {"frequency_cm-1": 645, "symmetry": "B1u", "allowed_in": "infrared", "gruneisen_parameter": 0.55, "slope_cm-1_per_GPa": 2.2, "kinetic_energy_and_motion": "B 100%"}, {"frequency_cm-1": 673, "symmetry": "Ag", "allowed_in": "Raman", "gruneisen_parameter": 1.01, "slope_cm-1_per_GPa": 4.2, "kinetic_energy_and_motion": "B 99%"}, {"frequency_cm-1": 674, "symmetry": "Au", "allowed_in": "neither Raman nor infrared", "gruneisen_parameter": 0.9, "slope_cm-1_per_GPa": 3.8, "kinetic_energy_and_motion": "B 100%; stretches B–B"}, {"frequency_cm-1": 678, "symmetry": "B1g", "allowed_in": "Raman", "gruneisen_parameter": 0.67, "slope_cm-1_per_GPa": 2.8, "kinetic_energy_and_motion": "B 100%"}, {"frequency_cm-1": 694, "symmetry": "B1u", "allowed_in": "infrared", "gruneisen_parameter": 1.26, "slope_cm-1_per_GPa": 5.4, "kinetic_energy_and_motion": "B 100%; stretches B–B"}, {"frequency_cm-1": 702, "symmetry": "B2u", "allowed_in": "infrared", "gruneisen_parameter": 0.91, "slope_cm-1_per_GPa": 3.9, "kinetic_energy_and_motion": "B 100%; stretches B–B"}, {"frequency_cm-1": 702, "symmetry": "B2g", "allowed_in": "Raman", "gruneisen_parameter": 0.91, "slope_cm-1_per_GPa": 4.0, "kinetic_energy_and_motion": "B 99%; stretches B–B"}, {"frequency_cm-1": 708, "symmetry": "B3u", "allowed_in": "infrared", "gruneisen_parameter": 0.93, "slope_cm-1_per_GPa": 4.1, "kinetic_energy_and_motion": "B 100%"}, {"frequency_cm-1": 742, "symmetry": "B3u", "allowed_in": "infrared", "gruneisen_parameter": 1.02, "slope_cm-1_per_GPa": 4.7, "kinetic_energy_and_motion": "B 99%; stretches B–B"}, {"frequency_cm-1": 781, "symmetry": "B1u", "allowed_in": "infrared", "gruneisen_parameter": 0.87, "slope_cm-1_per_GPa": 4.2, "kinetic_energy_and_motion": "B 99%"}, {"frequency_cm-1": 782, "symmetry": "B2g", "allowed_in": "Raman", "gruneisen_parameter": 0.92, "slope_cm-1_per_GPa": 4.5, "kinetic_energy_and_motion": "B 99%; stretches B–B"}, {"frequency_cm-1": 794, "symmetry": "B1g", "allowed_in": "Raman", "gruneisen_parameter": 0.73, "slope_cm-1_per_GPa": 3.6, "kinetic_energy_and_motion": "B 100%; stretches B–B"}, {"frequency_cm-1": 823, "symmetry": "Ag", "allowed_in": "Raman", "gruneisen_parameter": 0.98, "slope_cm-1_per_GPa": 5.0, "kinetic_energy_and_motion": "B 100%; stretches B–B"}, {"frequency_cm-1": 849, "symmetry": "B3g", "allowed_in": "Raman", "gruneisen_parameter": 0.81, "slope_cm-1_per_GPa": 4.2, "kinetic_energy_and_motion": "B 100%; stretches B–B"}, {"frequency_cm-1": 898, "symmetry": "B2u", "allowed_in": "infrared", "gruneisen_parameter": 1.28, "slope_cm-1_per_GPa": 7.1, "kinetic_energy_and_motion": "B 100%; stretches B–B"}, {"frequency_cm-1": 900, "symmetry": "Au", "allowed_in": "neither Raman nor infrared", "gruneisen_parameter": 1.19, "slope_cm-1_per_GPa": 6.6, "kinetic_energy_and_motion": "B 100%; stretches B–B"}, {"frequency_cm-1": 937, "symmetry": "B3u", "allowed_in": "infrared", "gruneisen_parameter": 1.2, "slope_cm-1_per_GPa": 7.0, "kinetic_energy_and_motion": "B 100%; stretches B–B"}, {"frequency_cm-1": 946, "symmetry": "B1g", "allowed_in": "Raman", "gruneisen_parameter": 1.14, "slope_cm-1_per_GPa": 6.7, "kinetic_energy_and_motion": "B 100%; stretches B–B"}, {"frequency_cm-1": 947, "symmetry": "B1u", "allowed_in": "infrared", "gruneisen_parameter": 1.41, "slope_cm-1_per_GPa": 8.3, "kinetic_energy_and_motion": "B 100%; stretches B–B"}, {"frequency_cm-1": 953, "symmetry": "Ag", "allowed_in": "Raman", "gruneisen_parameter": 1.32, "slope_cm-1_per_GPa": 7.8, "kinetic_energy_and_motion": "B 100%; stretches B–B"}, {"frequency_cm-1": 958, "symmetry": "B3g", "allowed_in": "Raman", "gruneisen_parameter": 1.04, "slope_cm-1_per_GPa": 6.2, "kinetic_energy_and_motion": "B 100%; stretches B–B"}, {"frequency_cm-1": 985, "symmetry": "B2g", "allowed_in": "Raman", "gruneisen_parameter": 1.32, "slope_cm-1_per_GPa": 8.1, "kinetic_energy_and_motion": "B 100%; stretches B–B"}, {"frequency_cm-1": 1105, "symmetry": "B1u", "allowed_in": "infrared", "gruneisen_parameter": 1.15, "slope_cm-1_per_GPa": 7.9, "kinetic_energy_and_motion": "B 100%; stretches B–B"}, {"frequency_cm-1": 1113, "symmetry": "B2g", "allowed_in": "Raman", "gruneisen_parameter": 1.14, "slope_cm-1_per_GPa": 7.9, "kinetic_energy_and_motion": "B 100%; stretches B–B"}, {"frequency_cm-1": 1127, "symmetry": "Ag", "allowed_in": "Raman", "gruneisen_parameter": 1.16, "slope_cm-1_per_GPa": 8.1, "kinetic_energy_and_motion": "B 100%; stretches B–B"}, {"frequency_cm-1": 1130, "symmetry": "B3u", "allowed_in": "infrared", "gruneisen_parameter": 1.25, "slope_cm-1_per_GPa": 8.7, "kinetic_energy_and_motion": "B 100%; stretches B–B"}], "bulk_modulus_GPa": 162, "percent_change_of_axes_for_1_percent_of_volume": {"a": 0.5, "b": 0.29, "c": 0.21}}, "structure": {"cell": {"a": 5.484, "b": 4.38, "c": 7.398}, "sites": [["Mg", "4c", 0.0431, 0.25, 0.1387], ["B", "4c", 0.0521, 0.25, 0.6478], ["B", "4c", 0.2214, 0.25, 0.8477], ["B", "8d", 0.1328, 0.0581, 0.4372]], "relaxed_in": "r²SCAN", "starting_structure": "a measured one from the Crystallography Open Database"}, "ground_state": {"method": "r²SCAN", "program": "dft", "energy_above_hull_meV_per_atom": 0, "magnetic_order": "none"}, "notes_on_the_results": {"notes": ["A separate calculation of its harmonic spectrum, by frozen waves, found no imaginary mode at its own wavevectors.", "The remaining notes are on the crystal's structure and ground state.", "In r²SCAN, a gap as narrow as this crystal's is often half the real one, or less."]}, "run_times": {"this_property": ["r²SCAN relaxation in a fixed cell, 6 runs (20 atoms, 224 k-points): from 7 s (4 steps) to 14 s (5 steps) on 16 vCPUs (AMD EPYC), summing to 63 s.", "r²SCAN DFPT Γ-point phonons with their ground state, 3 runs (20 atoms, 120 k-points): 24 to 26 s each on 16 vCPUs (AMD EPYC), summing to 76 s.", "Together these used 37 vCPU-minutes."]}}